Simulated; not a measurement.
{"property": "migration barrier of a dopant or an impurity", "host": "YF3", "host_structure": "orthorhombic", "guest": "N", "defect": "interstitial N", "charge": -3, "unpaired_electrons": 0, "choice_of_charge": "A rough first look in r²SCAN tried the charges +3, +1, −1 and −3. This one was taken as the lowest of those over part of the gap. It needn't be the stable one at a given Fermi level.", "definition": "The highest point of the lowest path that was found on which the guest can travel without end in at least one direction, counted from the defect's lowest form (a form is a relaxed local minimum), at a fixed charge and spin. As for diffusion in equilibrium, the path needn't pass through that form, though a guest that starts there has to get out of it first. The guest may take a host atom's site while that atom stays beside it (within 3.3 Å for the lowest form, unless the path has a lower one, and about 4.6 Å on the way, or 0.3 Å more in the larger cell). It leaves out the energy to form the defect, and any trapping at others.", "method": "Plane-wave PAW DFT in our DFT code, on the host's r²SCAN lattice, with the supercell fixed and all atoms free. Forms were relaxed from many starts and joined by climbing-image elastic bands, in r²SCAN at 420 eV, in 64 sites with one mean-value k-point. The search then went on from its low forms and hops in 256 sites with the Γ point. In all it took 224 relaxations and 164 bands in r²SCAN. r²SCAN's barrier is from single points on the deciding structures, at 520 eV with one mean-value k-point. HSE06's adds to each of those the change from r²SCAN to HSE06 in the 64-site cell, where both relaxed the forms and the bands. HSE06 had no search of its own. The barrier has no spin polarisation. Single points at 420 eV, with the searches' k-points, then tested the lowest form and the highest saddle against r²SCAN's triplet and, if that lay under 2.5 eV above, against a start with opposite spins. Warnings about magnetism can come from those. A charged cell has a uniform background, and no correction, which would nearly cancel in a barrier. There is no zero-point, thermal, spin–orbit or added dispersion term.", "known_errors": "Against measured barriers of interstitials, r²SCAN missed 13 in covalent semiconductors, mostly silicon, by 0.11 eV on average (at worst 0.75 too low); 5 of H, Li and He in TiO₂, SnO₂ and In₂O₃ by 0.42 eV on average (at worst 1.15 too low); and 10 loosely measured ones, most in nitrides, by 0.43 eV on average (at worst 1.15 too low). HSE06 did about as well. None was of a halogen or in HfO₂, ZrO₂ or Al₂O₃, and a measured barrier can include trapping or be along a harder direction. The search can miss a lower form or path. A second one, with other random starts and twice the effort, moved 3 of 97 barriers by over 0.1 eV. VASP, on the same structures, came within 0.02 eV of 18 r²SCAN barriers of closed-shell defects in hosts with a gap, on average, and 0.11 at worst.", "doubts": ["Some of these results are doubtful; see the notes after them."], "migration_barrier_eV": {"r2SCAN": 1.58, "HSE06": 1.58}, "r2SCAN_barrier_is_for_travel": "along [0 0 1]", "directions": {"about": "These are r²SCAN's as relaxed, and those by extent count from form A. Directions and planes are in the conventional cell, and stand for their equivalents, which together may span more dimensions than one path does. All but the lowest had a lighter search, and so are upper bounds.", "r2SCAN_barriers_by_extent_of_travel_eV": {"along [0 0 1]": 1.58, "within the (1 0 0) plane": 1.77, "in all three dimensions": 2.09}, "if_it_never_rests_on_a_host_site": {"r2SCAN_barrier_eV": 2.45, "from_a_form_whose_r2SCAN_energy_is_eV": 0.41, "which_is": "N 0.6 Å from a site of F, with a displaced F atom 2.6 Å from it. Nearest to the guest are 4 Y at 2.18 to 2.26 Å and 4 F at 2.58 to 2.64 Å."}}, "path": {"about": "Structures and energies here are r²SCAN's as relaxed, before the final single points, and energies count from form A. A letter stands for all of a form's copies by symmetry, and a hop may be taken either way. Up to five of the lowest forms are listed, with those on the path. Other atoms than those named may lie well off their sites.", "forms": {"A": {"r2SCAN_energy_eV": 0.0, "is": "N 0.5 Å from a site of F, with a displaced F atom 2.8 Å from it. Nearest to the guest are 4 Y at 2.20 to 2.30 Å and 4 F at 2.65 to 2.75 Å."}, "B": {"r2SCAN_energy_eV": 0.14, "is": "N 0.5 Å from a site of F, with a displaced F atom 2.9 Å from it. Nearest to the guest are 4 Y at 2.18 to 2.37 Å and 3 F at 2.67 to 2.71 Å."}, "C": {"r2SCAN_energy_eV": 0.16, "is": "N 0.5 Å from a site of F, with a displaced F atom 2.5 Å from it. Nearest to the guest are 4 Y at 2.18 to 2.28 Å and 4 F at 2.48 to 2.71 Å."}, "D": {"r2SCAN_energy_eV": 0.37, "is": "N on a site of F, with a displaced F atom 3.1 Å from it. Nearest to the guest are 3 Y at 2.10 to 2.17 Å."}, "E": {"r2SCAN_energy_eV": 0.4, "is": "N 0.5 Å from a site of F, with a displaced F atom 3.0 Å from it. Nearest to the guest are 4 Y at 2.22 to 2.31 Å and 5 F at 2.61 to 2.74 Å."}, "F": {"r2SCAN_energy_eV": 0.41, "is": "N 0.6 Å from a site of F, with a displaced F atom 2.6 Å from it. Nearest to the guest are 4 Y at 2.18 to 2.26 Å and 4 F at 2.58 to 2.64 Å."}}, "hops": [{"hop": 1, "between": ["F", "A"], "largest_moves": "F by 2.8 Å, N by 2.6 Å, F by 2.0 Å and F by 1.4 Å", "r2SCAN_energies_along_it_eV": [0.41, 0.76, 1.26, 1.41, 1.58, 1.49, 1.03, 0.52, 0.27, 0.24, 0.0], "is_the_highest": true}, {"hop": 2, "between": ["F", "E"], "largest_moves": "F by 1.8 Å and F by 1.1 Å", "r2SCAN_energies_along_it_eV": [0.41, 0.44, 0.55, 0.51, 0.46, 0.4]}, {"hop": 3, "between": ["A", "E"], "largest_moves": "F by 2.4 Å and F by 2.0 Å", "r2SCAN_energies_along_it_eV": [0.0, 0.13, 0.18, 0.25, 0.38, 0.41, 0.44, 0.43, 0.4]}], "a_sequence_of_hops_that_repeats": [1, 2, 3], "at_the_highest_saddle": "Nearest to the guest are 3 Y at 2.11 to 2.27 Å and 4 F at 2.46 to 2.60 Å."}, "r2SCAN_as_relaxed_by_sites_in_the_supercell_eV": {"64": 1.27, "256": 1.58, "64, for the larger cell's form and saddle": 1.27}, "structures": {"about": "The cells are the host's r²SCAN ones. The atoms are those within 4.5 Å of the guest, in Å from it, as r²SCAN relaxed them. The saddle needn't lie beside the lowest form.", "space_group": "Pnma (62)", "conventional_cell_ang": [[6.374, 0.0, 0.0], [0.0, 6.862, 0.0], [0.0, 0.0, 4.377]], "supercell_ang": [[12.748, 0.0, -8.754], [-12.748, 0.0, -8.754], [0.0, 13.723, 8.754]], "lowest_form": ["N 0.00 0.00 0.00", "Y 0.29 -2.15 0.37", "Y 1.96 1.02 -0.13", "Y -1.08 1.04 -1.65", "Y -0.93 0.89 1.90", "F 0.31 2.58 -0.53", "F 2.38 -1.11 0.64", "F 1.32 1.24 2.06", "F -0.87 -1.40 2.20", "F -2.61 -0.16 0.98", "F -2.07 1.90 0.20", "F 1.07 1.05 -2.48", "F -0.96 -1.12 -2.56", "F -1.96 -2.40 -0.24", "F 1.32 -2.34 -1.71", "F -3.09 -0.22 -1.53", "F 3.33 -0.21 -1.55", "F -0.79 3.28 1.82", "F 1.41 -2.35 2.71", "F 0.13 -0.10 3.95", "F 2.31 3.29 0.68", "Y -2.94 -2.29 2.00", "F -1.05 -3.72 1.74", "F -0.99 3.24 -2.59", "F 2.23 -3.64 0.65", "Y -2.86 -2.36 -2.31", "F 3.33 2.37 -1.55", "Y -4.26 1.03 -0.07", "F -3.29 2.33 -1.75", "F 3.36 -0.22 2.90", "F 4.30 1.06 0.52", "F 2.25 -1.09 -3.74"], "highest_saddle": ["N 0.00 0.00 0.00", "Y -0.06 1.61 -1.37", "Y -1.41 -1.52 0.58", "Y 1.40 -1.51 -0.97", "F -0.76 -1.52 -1.78", "F 0.75 -2.02 1.41", "F 1.13 2.27 0.51", "F -1.84 0.42 1.79", "F 1.83 0.46 -2.02", "Y -0.04 1.61 2.49", "F 2.99 -0.36 0.28", "F 1.91 0.44 2.46", "F -2.39 1.77 -1.07", "F -0.10 -3.27 -0.52", "F -1.30 0.55 -3.08", "F -1.38 2.93 1.20", "F -3.47 -0.41 0.17", "F -0.22 -0.47 3.49", "Y 3.20 1.76 1.11", "Y -3.34 1.74 0.97", "F 0.90 -1.71 -3.44", "F 1.87 3.03 -1.92", "F -0.30 3.95 -0.90", "Y 1.67 -1.74 3.31", "F -3.03 -1.72 -2.16", "F -2.54 -1.81 2.70", "F 2.94 -2.98 0.28", "F -1.39 -3.88 1.46", "Y -1.48 -1.67 -3.77", "F 1.98 3.00 2.62"]}, "notes_on_the_results": {"doubts": ["r²SCAN's barrier changed by +0.31 eV from the smaller supercell to the larger, so it may not be converged in the cell's size."]}, "warnings_in_any_run_including_those_set_aside": {"cutoff_below_recommended": "The cutoff of 420 eV is below the recommended 500 eV.", "changed_orbitals": "An atom's p, d or f electrons moved to other orbitals or atoms between two SCF runs.", "neb_end_point": "The last end point is at least 0.242 eV higher than another geometry on the same side of the energy maximum, so the barrier from this end point is underestimated.", "barrier_in_doubt": "The path is highest at an end point, so it has no barrier, to the accuracy of force_tolerance.", "neb_electronic_states": "The barrier may be based on energies from two different electronic states."}, "run_times": ["a first look at one charge, with several r²SCAN relaxations side by side, in our DFT code (65 atoms): 268 s on 16 vCPUs (AMD EPYC).", "a stretch of the search, which is many r²SCAN relaxations and elastic bands, in our DFT code, 5 runs (65 to 257 atoms): 2,725 to 6,294 s each on 16 vCPUs (AMD EPYC).", "r²SCAN single point, in our DFT code, 2 runs (65 atoms): 13 to 23 s each on 16 vCPUs (AMD EPYC).", "r²SCAN single point, at the higher cutoff and on the finer mesh, in our DFT code, 5 runs (257 atoms): 75 to 98 s each on 16 vCPUs (AMD EPYC).", "relaxations in r²SCAN and then in HSE06, in our DFT code, 3 runs (65 atoms): 47 to 63 s each on 16 vCPUs (AMD EPYC).", "elastic bands in r²SCAN and then in HSE06, with their ends' relaxations, in our DFT code, 2 runs (65 atoms): 341 to 368 s each on 16 vCPUs (AMD EPYC).", "HSE06 single point, in our DFT code (65 atoms): 33 s on 16 vCPUs (AMD EPYC).", "r²SCAN single points that test a closed shell against spin-polarised states, in our DFT code, 3 runs (65 to 257 atoms): 41 to 247 s each on 16 vCPUs (AMD EPYC)."]}